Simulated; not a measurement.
{"formula": "Mg3RhAg2In3", "space_group": "P-62m", "property": "electric field gradients and quadrupole couplings", "method": {"name": "r²SCAN", "program": "dft", "known_error": "In our tests on 74 crystals, 83 quadrupole couplings of various elements lay typically 10% from the measured ones, and within 25% four times in five, though small ones can be far off."}, "notes": ["The gradients are for atoms at rest. Vzz is the tensor's principal value of largest size. A coupling is the size of eQVzz/h, for the isotope's tabulated quadrupole moment Q (Stone, IAEA, INDC(NDS)-0833, 2021).", "Spin–orbit coupling is left out, which can move the gradients at and beside In. In our tests it moved some heavy elements' by next to nothing, and Bi's in Bi₂Se₃ by over half."], "caution": "Some of these results are doubtful; see the notes after them.", "values": {"sites": {"Mg": {"Vzz_1e21_V_per_m2": 0.45, "asymmetry": 0.55, "isotope": "25Mg", "quadrupole_coupling_size_MHz": 2.19, "highest_NQR_line_MHz": 0.624}, "Rh": {"Vzz_1e21_V_per_m2": 4.52, "asymmetry": 0.0}, "Ag": {"Vzz_1e21_V_per_m2": 5.66, "asymmetry": 0.0}, "In": {"Vzz_1e21_V_per_m2": -8.13, "asymmetry": 0.23, "Vzz_axis": "at right angles to c", "isotope": "115In", "quadrupole_coupling_size_MHz": 152, "highest_NQR_line_MHz": 25.2}}}, "structure": {"cell": {"a": 7.845, "c": 3.276}, "sites": [["Mg", "3f", 0.3744, 0, 0], ["Rh", "1a", 0, 0, 0], ["Ag", "2d", "1/3", "2/3", 0.5], ["In", "3g", 0.7207, 0, 0.5]], "relaxed_in": "r²SCAN", "starting_structure": "a calculated one from the Alexandria database"}, "ground_state": {"method": "r²SCAN", "program": "dft", "energy_above_hull_meV_per_atom": 18, "magnetic_order": "none"}, "notes_on_the_results": {"notes": ["By Löwdin's projections, In's p orbital along the axis of Vzz holds 0.99 electrons, and the two across it 0.91 each on average. These counts move charge from anions to cations, so they compare only between sites with like neighbours, and to about 0.03 electron. In our tests an imbalance of under 0.2 electron followed the gradient poorly.", "At Mg, Rh and Ag, a coarser mesh of k-points may change the gradient by up to a quarter, or by 0.04 × 10²¹ V/m² where it is small."]}, "run_times": {"this_property": ["r²SCAN single point with electric field gradients (9 atoms, 3,025 k-points): 20 s on 16 vCPUs (AMD EPYC).", "r²SCAN single point with electric field gradients (9 atoms, 1,216 k-points): 40 s on 4 vCPUs (AMD EPYC).", "r²SCAN single point (9 atoms, 735 k-points): 35 s on 4 vCPUs (AMD EPYC).", "Together these used 10 vCPU-minutes."]}}